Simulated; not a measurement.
{"formula": "BaSe3", "space_group": "P-42_1m", "property": "pair of antisites", "of": {"defect": "Ba and Se on each other's sites", "ends_as": "another defect, in which an exchanged atom lies far from the site that it was given", "charge": 0}, "method": {"name": "r²SCAN+rVV10 supercell, relaxed in a fixed cell", "program": "dft", "known_error": "It wasn't checked against measurement; in our tests larger cells changed it by up to 0.52 eV, and may change it by more where the two atoms aren't neighbours or leave their sites."}, "notes": ["Two nearby atoms of unlike elements, from among Ba and Se, were exchanged in a supercell of 64 atoms that repeats every 13.3 Å, and all atoms were relaxed in the fixed cell.", "Only the neutral defect was calculated, though in a crystal with a gap a charged one may cost less.", "An element's sites are numbered in the order in which the structure lists them.", "The remaining notes are on the crystal's structure and ground state.", "The gap in r²SCAN+rVV10 is typically 20 to 30% too narrow, by our tests."], "caution": "Some of these results are doubtful; see the notes after them.", "structure": {"cell": {"a": 7.297, "c": 4.233}, "sites": [["Ba", "2a", 0, 0, 0], ["Se", "2c", 0, 0.5, 0.1713], ["Se", "4e", 0.1917, 0.6917, 0.4848]], "relaxed_in": "r²SCAN+rVV10", "starting_structure": "a measured one from the Crystallography Open Database"}, "values": {"energy_to_exchange_two_nearby_atoms_eV": 3.16}, "ground_state": {"method": "r²SCAN+rVV10", "program": "dft", "energy_above_hull_meV_per_atom": 0, "magnetic_order": "none"}, "notes_on_the_results": {"notes": ["The cheapest pair is Ba–Se1 (3.72 Å), whose exchange takes 3.16 eV.", "The exchanged Se ends 1.7 Å and the exchanged Ba ends 1.3 Å from the site that it was given, so the energy is that of what the swap turns into, and not of a plain pair of antisites. The distances that shorten by 0.4 Å or more, to under 3.6 Å, are 1 Ba–Se from 3.52 to 3.06 Å, 1 Ba–Se from 4.23 to 3.06 Å, 1 Ba–Se from 4.22 to 3.18 Å, 1 Ba–Se from 3.72 to 3.24 Å, 1 Se–Se from 3.35 to 2.36 Å, 1 Se–Se from 3.43 to 2.47 Å and 2 more, which may include new bonds. In all, 2 Se and 1 Ba move by 0.9 to 1.7 Å.", "The crystal's gap in r²SCAN+rVV10 is 1.32 eV, and the swap leaves no level deep in it, and no free electrons or holes.", "One Ba lies 8.2 Å away, about as far as the supercell reaches, yet its bond to one Se, which is 8.2 Å from the defect, goes from 3.72 to 3.60 Å. So the distortion may be that of the defect and its copies together, and a lone one's may differ. A learned potential (PET-OMat) gave DFT its first guesses. It also pushed the atoms around this pair to look for other minima, and the lowest that it reached in that way led DFT to a higher form. Also relaxed: Ba–Se1 (3.72 Å) from a pushed guess, 0.54 eV higher; Ba–Se2 (3.43 Å), 0.72 eV higher; Ba–Se2 (3.35 Å), 1.11 eV higher; Ba–Se2 (5.67 Å) from a pushed guess, 2.03 eV higher; Ba–Se2 (5.63 Å), 2.22 eV higher; Ba–Se2 (5.67 Å) from its first guess, 2.32 eV higher. The relaxation kept any symmetry that the pair has, which may be all that stops its atoms from going back.", "The remaining notes are on the crystal's structure and ground state.", "Learned potentials relaxed some other structures of this formula and put them higher, and DFT didn't calculate them, so one may still be lower."]}, "run_times": {"this_property": ["The learned potential PET-OMat, relaxations of a supercell with an antisite pair, 2 runs (64 atoms): 90 s (2 defect positions) and 1.7 min (3 defect positions) on 16 vCPUs (AMD EPYC).", "r²SCAN+rVV10 relaxation in a fixed cell, 9 runs (64 atoms, 4 k-points): from 49 s (7 steps) to 99 s (13 steps) on 16 vCPUs, summing to 10 min.", "r²SCAN+rVV10 single point, 16 runs (64 atoms): from 40 s (2×2×2 k-mesh) to 57 s (4 k-points, spin-polarised) on 16 vCPUs, summing to 13 min.", "r²SCAN+rVV10 single point, 2 runs (8 atoms): 8 s (64 k-points) and 8 s (32 k-points) on 4 vCPUs (AMD EPYC).", "Together these used 7.1 vCPU-hours.", "Its runs, timed or not, include those on the perfect crystal."]}}